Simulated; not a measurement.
{"material": "amorphous Al₅₇Si₂₃Mg₂₀ oxide", "family": "silicate glasses and oxynitrides", "design": {"base": "Al", "second": "Si", "second_percent": 23, "third": "Mg", "third_percent": 20, "fourth": null, "fourth_percent": 0, "nitrogen": 0}, "nominal_atomic_percent": {"Al": 22.66, "Mg": 7.95, "O": 60.24, "Si": 9.15}, "method": "One cell of this glass, which learned potentials quenched from the melt and DFT then relaxed. One cell's values scatter about the glass's. Springs kept the hot anions from pairing. So fast a quench leaves more disorder than a real glass has, and the composition may really crystallise or unmix. VASP then calculated the cells in r²SCAN+rVV10 at one k-point, without spin. A cell counts as relaxed if no force is over 0.15 eV/Å. A learned potential proposes how the ions follow a strain or a field, and directions in which it slides are pinned. That can leave one cell's modulus a fifth too high. The moduli are Voigt's averages, an upper bound. Neighbours are counted within 1.32 times the cation's usual distance to its three nearest anions, and their means are over the cations. The mean bond length averages each kind of bond's median. The formation energy is from the elements' crystals and molecules, whose runs had their own cutoff and k-meshes, with no correction. The electrons' responses are plain r²SCAN's. The spectrum is of independent electrons on a finer mesh, with the empty bands raised by HSE06's shift. Tauc's line is fitted where α is 30,000 to 200,000 per cm, and no gap is given where it ends well below the cells' lowest transitions. The index is at 633 nm, from ε∞ in a finite field, with that spectrum's dispersion.", "check_against_measurements": {"summary": "Against measurements on dense films and bulk glasses of oxides and oxynitrides, this method's mean error, and its root-mean-square error in a change, were: density 1% low and 5% (45 cases); Young's modulus 18% low and 21% (29 cases); index 1% high and 3% (34 cases); dielectric constant κ 3% low and 37% (76 cases); Tauc gap 13% low and 23% (31 cases, and 1 with no value). Over amorphous materials of all sorts, they were 1% high and 2% for 50 bond lengths, and 1% high and 13% for 53 coordination numbers. No formation energy or thermal conductivity was compared.", "properties": {"density": {"bar": "met", "least_change_taken_as_resolved": "12%"}, "Young's modulus": {"bar": "missed, with an error in a change of 21% (23% among films), against a bar of 11% and 64% for predicting no change", "least_change_taken_as_resolved": "26%"}, "refractive index": {"bar": "missed, with an error in a change of 4.1% among films, against a bar of 3.5% and 19% for predicting no change", "least_change_taken_as_resolved": "7%"}, "dielectric constant κ": {"bar": "missed, with an error in a change of 37% (45% among films), against a bar of 15% and 90% for predicting no change", "least_change_taken_as_resolved": "57%"}, "Tauc gap": {"bar": "missed, with an error in a change of 23%, against a bar of 9% and 39% for predicting no change", "least_change_taken_as_resolved": "26%"}, "mean bond length": {"bar": "missed, with an error in a change of 2.7% among films, against a bar of 2% and 22% for predicting no change", "least_change_taken_as_resolved": "4%"}, "mean coordination number": {"bar": "missed, with an error in a change of 13% (15% among films), against a bar of 10% and 69% for predicting no change", "least_change_taken_as_resolved": "17%"}}}, "atoms_in_the_cell": {"Al": 22, "Mg": 8, "O": 59, "Si": 9}, "density_g_per_cm3": 3.016, "youngs_modulus_gpa": 149.459, "mean_coordination": 4.538, "mean_bond_length_angstrom": 1.823, "formation_energy_ev_per_atom": -3.132, "bulk_modulus_gpa": 112.356, "shear_modulus_gpa": 58.46, "failures": [], "structure_from_the_learned_potential": {"cubic_cell_side_angstrom": 10.315, "positions_angstrom": {"Al": [[0.633, 8.838, 6.087], [5.671, 5.909, 1.891], [3.559, 0.226, 0.749], [5.671, 10.281, 7.025], [2.183, 2.698, 2.009], [8.039, 7.529, 0.745], [3.993, 0.647, 3.551], [9.45, 1.911, 9.249], [7.484, 4.007, 0.565], [9.487, 5.769, 5.829], [6.789, 1.491, 2.568], [4.806, 5.315, 9.147], [1.76, 6.213, 5.151], [6.315, 0.72, 9.733], [4.407, 2.724, 7.872], [7.695, 2.049, 5.437], [1.089, 3.318, 6.769], [4.808, 2.994, 0.385], [2.028, 6.662, 9.505], [8.003, 6.404, 8.714], [6.626, 4.982, 6.96], [1.897, 3.549, 9.277]], "Mg": [[5.848, 8.81, 1.959], [10.302, 4.903, 0.323], [9.8, 2.516, 1.878], [6.798, 4.353, 4.217], [5.337, 8.069, 9.194], [8.525, 9.652, 8.527], [2.754, 0.955, 6.554], [1.485, 8.909, 2.992]], "O": [[10.214, 0.239, 9.275], [0.045, 9.493, 1.94], [5.095, 4.546, 3.17], [3.583, 2.427, 3.818], [9.989, 4.439, 2.288], [5.154, 4.262, 7.708], [1.539, 6.268, 0.883], [6.262, 6.275, 8.382], [9.2, 9.293, 6.589], [3.111, 4.962, 5.023], [1.221, 2.992, 0.546], [0.112, 7.204, 5.506], [8.384, 5.731, 7.161], [1.194, 8.141, 9.114], [0.951, 1.866, 3.045], [4.544, 7.768, 4.688], [1.492, 9.933, 7.293], [0.817, 9.974, 4.642], [1.224, 5.168, 8.966], [7.315, 3.496, 6.272], [3.472, 10.107, 5.034], [6.077, 5.739, 5.46], [2.621, 2.865, 7.701], [6.416, 9.67, 8.489], [8.371, 5.436, 10.119], [3.059, 9.972, 2.358], [7.087, 0.36, 5.916], [5.631, 0.246, 3.036], [3.579, 3.993, 9.794], [6.423, 2.3, 1.033], [0.683, 4.825, 5.937], [3.77, 6.751, 9.22], [2.325, 7.811, 5.946], [3.987, 6.539, 1.839], [7.753, 9.178, 1.412], [8.505, 1.089, 2.289], [4.685, 1.385, 6.79], [5.745, 4.611, 0.319], [3.642, 1.958, 1.286], [7.001, 8.141, 5.618], [1.837, 6.854, 3.423], [5.171, 9.917, 0.378], [9.342, 1.668, 5.004], [8.943, 3.037, 0.218], [6.895, 2.47, 3.955], [7.417, 4.814, 2.208], [4.518, 8.933, 7.064], [2.594, 4.396, 2.556], [6.265, 7.209, 0.678], [9.056, 6.89, 2.031], [2.523, 0.082, 9.705], [8.497, 9.408, 3.932], [0.187, 2.859, 8.212], [5.086, 1.93, 9.284], [8.493, 7.915, 9.38], [7.872, 1.205, 9.019], [1.451, 2.049, 5.602], [8.611, 5.398, 4.349], [6.362, 7.108, 3.168]], "Si": [[3.697, 8.635, 5.725], [1.282, 9.735, 8.932], [8.042, 9.368, 5.454], [8.868, 5.48, 2.746], [0.506, 1.28, 4.537], [6.037, 7.163, 4.735], [2.5, 6.074, 2.144], [8.895, 9.812, 2.378], [3.706, 4.074, 3.835]]}}, "structure_relaxed_by_dft": {"cubic_cell_side_angstrom": 10.3, "positions_angstrom": {"Al": [[0.628, 8.83, 6.078], [5.673, 5.895, 1.882], [3.551, 0.224, 0.751], [5.668, 10.267, 7.013], [2.187, 2.689, 2.017], [8.03, 7.541, 0.74], [3.989, 0.637, 3.554], [9.434, 1.906, 9.231], [7.475, 3.991, 0.56], [9.471, 5.766, 5.818], [6.777, 1.487, 2.568], [4.793, 5.308, 9.138], [1.755, 6.205, 5.15], [6.305, 0.72, 9.725], [4.406, 2.719, 7.857], [7.681, 2.045, 5.437], [1.091, 3.318, 6.763], [4.8, 2.991, 0.388], [2.016, 6.645, 9.48], [7.994, 6.394, 8.702], [6.611, 4.978, 6.956], [1.897, 3.532, 9.268]], "Mg": [[5.829, 8.788, 1.955], [10.284, 4.881, 0.307], [9.8, 2.51, 1.871], [6.794, 4.345, 4.209], [5.317, 8.058, 9.16], [8.507, 9.643, 8.518], [2.754, 0.963, 6.551], [1.48, 8.896, 2.989]], "O": [[10.194, 0.24, 9.26], [0.053, 9.495, 1.927], [5.094, 4.535, 3.16], [3.578, 2.418, 3.811], [9.981, 4.438, 2.275], [5.136, 4.265, 7.695], [1.54, 6.256, 0.874], [6.251, 6.272, 8.368], [9.189, 9.28, 6.586], [3.107, 4.956, 5.023], [1.225, 2.981, 0.55], [0.104, 7.202, 5.495], [8.365, 5.728, 7.145], [1.185, 8.123, 9.094], [0.951, 1.864, 3.044], [4.533, 7.759, 4.685], [1.491, 9.921, 7.28], [0.813, 9.96, 4.635], [1.224, 5.149, 8.946], [7.301, 3.486, 6.28], [3.46, 10.093, 5.035], [6.066, 5.722, 5.451], [2.624, 2.855, 7.694], [6.411, 9.654, 8.478], [8.361, 5.412, 10.092], [3.056, 9.95, 2.359], [7.082, 0.361, 5.91], [5.626, 0.234, 3.037], [3.573, 3.99, 9.788], [6.415, 2.299, 1.032], [0.679, 4.82, 5.929], [3.756, 6.74, 9.196], [2.316, 7.793, 5.952], [3.989, 6.531, 1.84], [7.732, 9.185, 1.402], [8.497, 1.098, 2.299], [4.685, 1.387, 6.771], [5.74, 4.603, 0.312], [3.642, 1.951, 1.287], [6.987, 8.128, 5.615], [1.831, 6.842, 3.421], [5.16, 9.9, 0.376], [9.324, 1.67, 5.002], [8.936, 3.028, 0.218], [6.879, 2.466, 3.957], [7.407, 4.811, 2.196], [4.507, 8.923, 7.068], [2.592, 4.391, 2.552], [6.261, 7.2, 0.674], [9.042, 6.895, 2.021], [2.522, 0.083, 9.688], [8.487, 9.385, 3.921], [0.196, 2.846, 8.203], [5.08, 1.929, 9.27], [8.489, 7.905, 9.363], [7.854, 1.209, 9.004], [1.454, 2.052, 5.6], [8.597, 5.396, 4.34], [6.359, 7.093, 3.162]], "Si": [[3.685, 8.621, 5.726], [1.276, 9.72, 8.916], [8.034, 9.352, 5.445], [8.86, 5.482, 2.736], [0.507, 1.281, 4.535], [6.025, 7.15, 4.729], [2.498, 6.064, 2.141], [8.886, 9.804, 2.371], [3.703, 4.066, 3.832]]}}, "run_times": ["melt and quench on the learned potential PET-MAD-S 1.6 (with VASP's single points, to correct its pressure), 5 runs (98 to 103 atoms): 4,522 to 5,054 s each on 4 vCPUs (AMD EPYC).", "r²SCAN+rVV10 relaxation in VASP, 6 runs (96 to 103 atoms): 173 to 1,434 s each on 16 vCPUs (AMD EPYC, Intel Xeon).", "r²SCAN response to a field in VASP, 4 runs (98 to 103 atoms): 533 to 1,099 s each on 16 vCPUs (AMD EPYC, Intel Xeon).", "r²SCAN+rVV10 force constants in VASP, 4 runs (98 to 103 atoms): 422 to 681 s each on 16 vCPUs (AMD EPYC).", "r²SCAN+rVV10 elastic constants in VASP, 6 runs (96 to 103 atoms): 522 to 905 s each on 16 vCPUs (AMD EPYC, Intel Xeon).", "HSE06 levels in VASP, 4 runs (98 to 103 atoms): 65 to 115 s each on 16 vCPUs (AMD EPYC).", "r²SCAN optical spectrum in VASP, 4 runs (98 to 103 atoms): 345 to 755 s each on 16 vCPUs (AMD EPYC, Intel Xeon).", "melt and quench on the learned potential PET-MAD-S 1.6 (96 atoms): 3,343 s on 4 vCPUs (Intel Xeon)."]}